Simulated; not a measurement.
{"formula": "TlAsH2Cl8", "space_group": "P-1", "property": "Bader charges", "method": {"name": "r²SCAN+rVV10, with Bader's analysis of the density", "program": "our DFT code", "known_error": "In our tests on over 100 crystals, our DFT code's and VASP's mean charges of an element differed by 0.01 e in the median, and by about 0.3 e at most, in perchlorates, where our DFT code's match a calculation with all the electrons."}, "notes": ["Sites are numbered by element in the order of the structure's list, and are given only where an element's atoms differ by 0.05 e or more.", "A Bader charge is not an oxidation state: in a salt it's usually smaller, and in an alloy it also counts how the atoms share the space.", "Our own script averages the atoms' charges, and gives any maximum of the density on a bond between two like atoms of a non-metal or metalloid to those atoms.", "The values leave out spin–orbit coupling.", "The remaining notes are on the crystal's structure and ground state.", "Without spin–orbit coupling, the gap in r²SCAN+rVV10 of a halide of Tl or Pb is typically about 10% too narrow."], "values": {"mean_charges_e": {"Tl": 1.39, "As": 1.35, "H": 0.42, "Cl": -0.45}, "charges_of_unlike_sites_e": {"Cl1": -0.47, "Cl2": -0.47, "Cl3": -0.39, "Cl4": -0.46}, "mean_basin_volumes_Å3": {"Tl": 17.7, "As": 14.0, "H": 2.6, "Cl": 30.5}}, "structure": {"cell": {"a": 6.032, "b": 6.381, "c": 7.366, "alpha": 89.27, "beta": 90.03, "gamma": 87.82}, "sites": [["Tl", "1a", 0, 0, 0], ["As", "1b", 0, 0, 0.5], ["H", "2i", 0.2576, 0.676, 0.2726], ["Cl", "2i", 0.2168, 0.1831, 0.2626], ["Cl", "2i", 0.2486, 0.1424, 0.7346], ["Cl", "2i", 0.2565, 0.6744, 0.4688], ["Cl", "2i", 0.2597, 0.679, 0.0384]], "relaxed_in": "r²SCAN+rVV10", "starting_structure": "a calculated one from the Alexandria database"}, "ground_state": {"method": "r²SCAN+rVV10", "program": "our DFT code", "energy_above_hull_meV_per_atom": 77, "magnetic_order": "none"}, "run_times": {"this_property": ["Our DFT code, r²SCAN+rVV10 single point with Bader charges (12 atoms, 144 k-points): 8 s on 16 vCPUs (AMD EPYC)."]}}